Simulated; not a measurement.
{"formula": "ZnS2", "space_group": "Pa-3", "property": "an insulator's quasiparticle gap, with spin–orbit coupling", "method": {"name": "G₀W₀ with spin–orbit coupling, starting from the crystal as relaxed in r²SCAN", "program": "dft", "run_in": "G₀W₀ with spin–orbit coupling", "as_run": ["G₀W₀ from r²SCAN, by the DFT code, on the structure that r²SCAN relaxed in the DFT code, with the screening's full dependence on frequency and without phonons. Each band edge is then moved as spin–orbit coupling moves it in r²SCAN."], "by_quantity": ["band gap, least direct gap: G₀W₀ from r²SCAN, plus r²SCAN's shift by spin–orbit coupling"], "in_general": "One step of many-body perturbation theory corrects the band edges, usually r²SCAN's. With elements beyond Ni, each then moves as spin–orbit coupling moves it in r²SCAN. Excitons and phonons are left out. On 23 heavy-atom crystals it missed measured gaps by 0.2 eV on average and 0.9 at worst, mostly too wide. Beyond those, CsF's was 0.8 too narrow. Copper's filled d levels make gaps about 1 eV too narrow, probably partly because our basis is incomplete. The DFT code calculates the quasiparticle levels, and r²SCAN's with and without the coupling. Our own scripts extrapolate the first in plane waves and k-points, interpolate them onto the crystal's denser bands, and add the coupling's effect.", "caveats": ["No parameter was fitted to measurement, but r²SCAN is G₀W₀'s usual start here because it came nearest to measured gaps in tests, which may have included this crystal."]}, "notes": ["G₀W₀ from r²SCAN, by the DFT code, on the structure that r²SCAN relaxed in the DFT code, with the screening's full dependence on frequency and without phonons. Each band edge is then moved as spin–orbit coupling moves it in r²SCAN."], "caution": "Some of these results are doubtful; see the notes after them.", "values": {"band_gap_by_G₀W₀_plus_r²SCAN's_shift_by_spin–orbit_coupling_in_eV": 2.71, "least_direct_gap_by_G₀W₀_plus_r²SCAN's_shift_by_spin–orbit_coupling_in_eV": 3.1, "excess_of_the_least_direct_gap_over_the_band_gap_by_G₀W₀_plus_r²SCAN's_shift_by_spin–orbit_coupling_in_eV": 0.38}, "structure": {"cell": {"a": 5.949}, "sites": [["Zn", "4a", 0, 0, 0], ["S", "8c", 0.3994, 0.3994, 0.3994]], "relaxed_in": "r²SCAN", "starting_structure": "a calculated one from the Materials Project"}, "notes_on_the_results": {"notes": ["Band gap in G₀W₀, with spin–orbit coupling: 2.71 eV, indirect, from Γ to a point near k = (0.23, 0.23, 0.23). The least direct gap is 3.10 eV, at Γ. Here k is in the reciprocal axes of the conventional cell. Without the coupling the band gap is 2.71 eV. The steps and the error that follow are of that gap.", "In r²SCAN, G₀W₀'s two edge states lie 1.81 eV apart. With bare exact exchange in place of r²SCAN's exchange and correlation they would lie 9.0 eV apart, so screening takes back 6.2 eV. The quasiparticles' weights Z are 0.78 at the top and 0.78 at the bottom.", "Convergence: 32 k-points, with the screening and the empty bands cut off at 100 eV, give an unconverged 2.67 eV. Extrapolating the mesh, from 16 and 32 points, changes that by +0.02 eV. Extrapolating the basis, by runs with harder PAW files and cutoffs of up to 260 eV on a coarser mesh, and by a remainder that is fitted to higher cutoffs in small cells, changes it by +0.03 eV. An edge lies between the mesh's points, where the correction is interpolated. The numerical error is about ±0.07 eV, mostly from the basis."], "on_the_method": {"caveats": ["An edge lies between the mesh's points, where the correction is interpolated. The numerical error is about ±0.07 eV, mostly from the basis."], "uncertainty_of_the_calculation": {"band gap": "0.07 eV"}}}, "run_times": {"this_calculation": ["G₀W₀@r²SCAN quasiparticle energies with their ground state, 6 runs (12 atoms): from 7 s (4 k-points, 578 bands, 105 eV screening cutoff) to 49 s (4 k-points, 2,068 bands, 260 eV screening cutoff) on 4 vCPUs, summing to 2.0 min.", "r²SCAN single point with band energies, 2 runs (12 atoms, 54 k-points): 3 s (bands at 3 k-points) and 3 s (bands at 2 k-points) on 4 vCPUs (AMD EPYC).", "r²SCAN+SOC single point with band energies (12 atoms, 54 k-points, with a search for the band edges over many further k-points): 6 s on 16 vCPUs (AMD EPYC).", "Together these used 10 vCPU-minutes."]}}